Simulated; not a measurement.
{"property": "core-level binding energies and their shifts (XPS)", "surface": "Ru(0001), with a quarter layer of O in hcp hollows (2×2)", "species": "O (oxygen atom), adsorbed whole. It is bonded to 3 Ru of the surface, in a hollow with an atom of the next layer beneath it. Within the slab 2 Ru–O bonds opened and 2 Ru–O bonds formed.", "structure_from": "r²SCAN+rVV10 in our DFT code relaxed it, after a search with a learned potential. It's the lowest structure found in which the adsorbate stays whole, and its reactions, which may lead lower, weren't searched for. In that functional it lies at -5.40 eV from the clean slab and the free adsorbate.", "series": ["Core levels after adsorption of single atoms on Ru(0001), with a quarter layer of O in hcp hollows (2×2), changing the element", "Core levels after adsorption of O on metals with adsorbed O, changing the metal, with its usual cover of O", "Core levels after adsorption of O on the metals, nitrides and oxides that meet in selective deposition, changing the surface", "Core levels after adsorption of O on Ru(0001), changing how the surface is ended"], "slab": "The slab was cut from the bulk crystal, with 4 atomic layers. The lowest 2 are held at the bulk's places. Here its cell has 64 Ru and 5 O in all, on 1.01 nm², which makes 0.99 of the added species per nm².", "definition": "A binding energy is the energy that takes one electron out of that atom's core shell, with the other electrons relaxed and the nuclei held, as in the main line of an X-ray photoelectron spectrum (XPS). It counts from the Fermi level. For a shift from a gas, the clean face's work function is added. A shift is this line less the other, so that a positive one is a higher binding energy. Its initial-state part is the change in the depth of the shell's Kohn–Sham level without a hole, and its final-state part is the rest, which is negative where the hole is better screened. Satellites, multiplets and vibrations are left out.", "method": "Plane-wave PAW DFT in VASP 6.6.1, in r²SCAN, RPBE and PBEsol, all on that one structure, with a cutoff of 450 eV, real-space projectors, Gaussian smearing of 0.15 eV, a shifted 3×3 mesh, and the Coulomb kernel cut off across the vacuum. The PAW files are Ru and O. Each energy is the difference of two self-consistent total energies, with and without the hole (ΔSCF). The hole is spherical and has no spin, and the rest of the core is frozen. The runs have no spin. The electron goes to the Fermi level. Our own classical correction, for a charge and its mirror image with the calculated dipole, takes out the repulsion of the hole's periodic images. Charges are Bader's, from critic2, and count the hole's own. They're only a rough guide to a shift, since a hole makes its atom's basin swell, and the border between two atoms of one element moves easily. So a species' gain of Bader electrons overstates what the hole draws from the slab, most of all where its atom is bonded to the surface. A bond here is a distance within about 0.4 Å of the sum of two covalent radii.", "scale": "The calculation gives only differences, so each functional is made to match one measured line of each element, which no shift depends on: O 1s at 539.9 eV in H2O gas (as given by Ozaki et al., 2016); Ru 3d5/2 at 280 eV from the Fermi level in ruthenium (as given by the X-Ray Data Booklet).", "known_errors": "Our lab check was on faces of metals, clean and with atoms or small molecules. r²SCAN missed 19 measured shifts of the substrate's own top atoms by 0.07 eV on average, or 20% of their mean size (RPBE by 0.06 eV and PBEsol by 0.06 eV), and by 0.1 at most, and had the right sign in 15 of the 15 of 0.2 eV or more. It missed 34 binding energies by 0.20 eV on average, or 0.05% (RPBE by 0.26 eV and PBEsol by 0.27 eV), and by 0.7 at most. In a change of those from one species or surface to another it missed by 0.29 eV, or 23% of the changes' mean size. That met our own marks. On the molecules by which we chose the PAW files, r²SCAN's shifts differed on average from those of all-electron PySCF, whose whole core relaxes, by 0.03 eV for O (2%; 8 molecules; 0.05 eV in the final-state part alone) and 0.34 eV for Ru (5%; 3 molecules; 0.07 eV in the final-state part alone). In tests on Al, Cu or Ru, a line moved by 0.02 eV on average and 0.07 at most with the holes twice as far apart, at the same coverage (6 holes, in PBEsol); by 0.01 eV on average and 0.02 at most with a finer k-mesh (6 holes, in PBEsol); by 0.04 eV on average and 0.14 at most with a cutoff of 600 eV and exact projectors (6 holes, in r²SCAN). At the top of a tall species the holes' distance moved one by 0.11 eV. No thicker slab of a metal was tested. No shift of a surface species from a free molecule was checked against measurements, and such a one also has the error of the face's vacuum level. The lines are for this coverage, and include the field of the species in the other cells. In three PBEsol tests outside metals, a quarter of the coverage moved a line by 0.14 to 0.37 eV, or 14 to 27% of the species' change to the vacuum level. A line also depends on its structure: bonds 0.02 Å shorter moved one molecule's Hf 4f by 0.22 eV.", "substrate": {"about": "Its own lines are of a hole in a supercell of 96 atoms of the bulk crystal, at the slab's calculated lattice. The scales' crystals have lattices of their own, so even a pure metal's line can differ a little from the one that sets its scale.", "binding_energy_eV": {"Ru 3d5/2": {"r²SCAN": 279.99, "RPBE": 280.0, "PBEsol": 279.99}}, "clean_face's_work_function_eV": {"r²SCAN": 5.21, "RPBE": 5.02, "PBEsol": 5.3}, "work_function_with_the_species_in_r²SCAN_eV": 5.41}, "lines": [{"line": "O 1s", "atom": "O1", "which_is": "O, bonded to 3 Ru of the surface", "atoms_like_it_with_itself": 1, "bond_lengths_ang": {"surface Ru": [1.97, 1.99, 2.03]}, "height_over_the_clean_face's_outermost_heavy_atom_ang": 0.0, "binding_energy_eV": {"r²SCAN": 530.05, "RPBE": 530.18, "PBEsol": 530.4}, "shifts": [{"from": "free H2O's O bonded to 2 H", "eV": {"r²SCAN": -4.64, "RPBE": -4.7, "PBEsol": -4.2}, "initial-state_part_in_r²SCAN_eV": 1.8, "final-state_part_in_r²SCAN_eV": -6.44}], "in_r²SCAN": {"bader_charge_without_and_with_the_hole_e": [-0.84, -0.64], "species'_gain_of_bader_electrons_with_the_hole": 0.8, "correction_for_the_hole's_images_already_included_eV": 0.0}}, {"line": "Ru 3d5/2", "atom": "Ru2", "which_is": "surface Ru bonded to O and 9 Ru, and to O of the species", "atoms_like_it_with_itself": 1, "bond_lengths_ang": {"O": [2.01], "Ru": "2.60 to 2.85", "species O": [2.03]}, "height_over_the_clean_face's_outermost_heavy_atom_ang": -1.1, "binding_energy_eV": {"r²SCAN": 280.31, "RPBE": 280.29, "PBEsol": 280.29}, "shifts": [{"from": "the substrate's own line", "eV": {"r²SCAN": 0.32, "RPBE": 0.3, "PBEsol": 0.3}, "initial-state_part_in_r²SCAN_eV": 0.4, "final-state_part_in_r²SCAN_eV": -0.08}], "in_r²SCAN": {"bader_charge_without_and_with_the_hole_e": [0.43, 0.11], "correction_for_the_hole's_images_already_included_eV": 0.0}}, {"line": "Ru 3d5/2", "atom": "Ru3", "which_is": "surface Ru bonded to 9 Ru, and to O of the species", "atoms_like_it_with_itself": 2, "bond_lengths_ang": {"Ru": "2.53 to 2.85", "species O": [1.99]}, "height_over_the_clean_face's_outermost_heavy_atom_ang": -1.1, "binding_energy_eV": {"r²SCAN": 280.09, "RPBE": 280.07, "PBEsol": 280.07}, "shifts": [{"from": "the substrate's own line", "eV": {"r²SCAN": 0.1, "RPBE": 0.07, "PBEsol": 0.08}, "initial-state_part_in_r²SCAN_eV": 0.15, "final-state_part_in_r²SCAN_eV": -0.05}], "in_r²SCAN": {"bader_charge_without_and_with_the_hole_e": [0.24, -0.07], "range_of_the_like_atoms'_initial-state_shifts_from_this_one_eV": [0.0, 0.06], "correction_for_the_hole's_images_already_included_eV": 0.0}}], "agreement_of_the_functionals": {"shifts_whose_sign_they_agree_on": 2, "shifts_whose_sign_they_disagree_on": 0, "other_shifts_within_0.1_eV_of_zero_in_one_or_more": 1, "their_mean_span": "0.18 eV, or 11% of the shifts' mean size"}, "clean_face's_top_atoms'_binding_energies_in_r²SCAN_eV": ["O bonded to 3 Ru, 0.0 Å deep: 530.12", "Ru bonded to O and 9 Ru, 1.1 Å deep: 280.10", "Ru bonded to 9 Ru, 1.2 Å deep: 279.49", "Ru bonded to 12 Ru, 3.2 Å deep: 280.20"], "structure": {"about": "In Å, with z along the outward normal. The atoms with lines are numbered, and the rest of the species and the slab's nearest atoms follow.", "cell_ang": [[10.788, 0.0, 0.0], [-5.394, 9.343, 0.0], [0.0, 0.0, 18.0]], "atoms": ["O1 0.00 0.00 0.00", "Ru2 1.48 -0.84 -1.10", "Ru3 -1.37 -0.86 -1.16", "Ru 0.07 1.59 -1.16", "O 1.34 -2.45 0.11", "Ru -3.90 -0.90 -1.15", "Ru -2.61 -3.09 -1.15", "Ru -2.63 -0.08 -3.25", "Ru -1.30 -2.39 -3.24", "Ru 4.08 -0.86 -1.17", "Ru 2.77 -0.09 -3.24", "Ru 2.80 -3.13 -1.10", "Ru 2.75 1.48 -1.25", "Ru 1.45 -2.39 -3.28", "Ru -2.63 1.50 -1.25", "Ru 0.09 -0.06 -3.29", "Ru 0.06 -3.18 -1.18"]}, "run_times": ["the ground state of a slab in VASP, in PBEsol and then RPBE and then r²SCAN (69 atoms): 1,147 s on 16 vCPUs (AMD EPYC).", "a core hole of a slab in VASP, in PBEsol and then RPBE and then r²SCAN, 3 runs (69 atoms): 1,134 to 1,657 s each on 16 vCPUs (AMD EPYC, Intel Xeon)."]}